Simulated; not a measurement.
{"formula": "C5H8Cl3GaN2", "space_group": "C2/c", "property": "orbital make-up of the electronic states", "method": {"name": "r²SCAN+rVV10, with Löwdin's projections of the states", "program": "our DFT code", "known_error": "In our tests on 61 crystals, our DFT code and VASP agreed within 0.05 eV on a centre and 1 point on a share nine times in ten, but another choice of orbitals often changes a share by 10 to 60% of itself, and typically moves a centre by 0.1 eV, or by 0.3 for an early metal's d and 0.7 for a metal's p."}, "notes": ["Our DFT code projects the states on free atoms' orbitals, made orthogonal by Löwdin's method, and our own script averages over energy, so counts and shares are approximate.", "A shell's centre is the mean energy of the middle 80% of its filled states, over all its element's atoms, and its marks are the means around their 10% and 90% points. Its count includes its share of the bonds, so a formally empty shell has one too.", "Energies are from the valence-band top, and states are counted down to −12 eV, or −17 for Ga 4s. A shell may have gaps between its marks, so its centre is a mean and needn't be a level. Weight in a distant band can pull a mark far out, and the centre too.", "The shares of the highest filled and the lowest empty state are means over any states that are degenerate with them. Those within 0.3 eV can differ, since a flatter band nearby can outweigh that state.", "The rest of the states lies in shells that aren't named, such as most elements' outer s, or in no orbital, as between the atoms.", "The remaining notes are on the crystal's structure and ground state.", "In a crystal of molecules, the gap in r²SCAN+rVV10 was typically 35 to 45% narrower than by G₀W₀ in our tests."], "caution": "Some of these results are doubtful; see the notes after them.", "values": {"filled_shells": {"N 2p": {"electrons_per_atom": 3.1, "centre_eV": -5.64, "lower_mark_eV": -10.4, "upper_mark_eV": -1.2}, "H 1s": {"electrons_per_atom": 0.7, "centre_eV": -5.46, "lower_mark_eV": -10.3, "upper_mark_eV": -3.1}, "Ga 4s": {"electrons_per_atom": 0.8, "centre_eV": -7.73, "lower_mark_eV": -14.7, "upper_mark_eV": -5.3}, "Ga 4p": {"electrons_per_atom": 1.0, "centre_eV": -2.86, "lower_mark_eV": -4.8, "upper_mark_eV": -2.5}, "C 2p": {"electrons_per_atom": 2.9, "centre_eV": -4.63, "lower_mark_eV": -8.6, "upper_mark_eV": -0.6}, "Cl 3p": {"electrons_per_atom": 5.5, "centre_eV": -1.64, "lower_mark_eV": -3.5, "upper_mark_eV": -0.9}}, "shares_within_0.3_eV_of_the_valence_band_top_percent": {"C 2p": 84, "Cl 3p": 8, "N 2p": 6, "H 1s": 1, "the rest": 1}, "shares_within_0.3_eV_of_the_conduction_band_bottom_percent": {"C 2p": 42, "N 2p": 30, "Ga 4p": 10, "H 1s": 6, "Cl 3p": 4, "Ga 4s": 1, "the rest": 7}, "shares_of_the_highest_filled_state_percent": {"C 2p": 86, "N 2p": 6, "Cl 3p": 6, "H 1s": 1, "the rest": 1}, "shares_of_the_lowest_empty_state_percent": {"C 2p": 41, "N 2p": 30, "Ga 4p": 11, "H 1s": 7, "Cl 3p": 4, "the rest": 7}}, "structure": {"cell": {"a": 14.302, "b": 10.049, "c": 14.062, "beta": 110.43}, "sites": [["N", "8f", 0.1242, 0.161, 0.074], ["N", "8f", 0.2268, 0.3909, 0.9164], ["H", "8f", 0.0259, 0.2101, 0.4718], ["H", "8f", 0.024, 0.1397, 0.152], ["H", "8f", 0.0529, 0.3064, 0.131], ["H", "8f", 0.046, 0.0909, 0.923], ["H", "8f", 0.0838, 0.3136, 0.8428], ["H", "8f", 0.0964, 0.4233, 0.9457], ["H", "8f", 0.0957, 0.4885, 0.8282], ["H", "8f", 0.2386, 0.0214, 0.9363], ["Ga", "8f", 0.2203, 0.2781, 0.7207], ["C", "8f", 0.0385, 0.2072, 0.0982], ["C", "8f", 0.1167, 0.1013, 0.9839], ["C", "8f", 0.1186, 0.4049, 0.8804], ["C", "8f", 0.2109, 0.0686, 0.9899], ["C", "8f", 0.2203, 0.1645, 0.1362], ["Cl", "8f", 0.1195, 0.4348, 0.6313], ["Cl", "8f", 0.1255, 0.1038, 0.7169], ["Cl", "8f", 0.1728, 0.2634, 0.3531]], "relaxed_in": "r²SCAN+rVV10", "starting_structure": "a measured one from the Crystallography Open Database"}, "ground_state": {"method": "r²SCAN+rVV10", "program": "our DFT code", "energy_above_hull_meV_per_atom": 182, "magnetic_order": "none"}, "notes_on_the_results": {"notes": ["What a shell has below the lowest energy that is counted, as in the 2s bands of N, O and F, is left out, so its count can be short. That limit may run through a band here, so the marks and centres of N 2p and H 1s may depend on it."]}, "run_times": {"this_property": ["Our DFT code, r²SCAN+rVV10 single point with density of states (76 atoms, 3×3×3 k-mesh, 245-point k-mesh for the density of states): 93 s on 16 vCPUs (AMD EPYC)."]}}